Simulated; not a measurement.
{"formula": "TiFe", "space_group": "Pm-3m", "property": "sound speeds, the Debye temperature, and rough estimates of the thermal conductivity", "method": {"name": "Christoffel's equation for sound, starting from the crystal as relaxed in r²SCAN", "program": "dft", "run_in": "r²SCAN", "by_quantity": ["Debye temperature, longitudinal speed of sound, transverse speed of sound: r²SCAN, from the elastic constants"], "in_general": "The elastic constants, from strained cells in the ground state's own method, give the speeds and the Debye temperature. Cahill's model gives the conductivity of a glass, and Slack's formula a rough one for the crystal, with no scattering calculated and the anharmonicity guessed from Poisson's ratio. In our test on 51 measured crystals, with r²SCAN's elastic constants, Slack's was typically off by a factor of 2.6, either way. The ground state's own program gives the stresses. Our own scripts fit the elastic constants to them, and apply the published formulas."}, "structure": {"cell": {"a": 2.938}, "sites": [["Ti", "1a", 0, 0, 0], ["Fe", "1b", 0.5, 0.5, 0.5]], "relaxed_in": "r²SCAN", "starting_structure": "a measured one from the Crystallography Open Database"}, "values": {"longitudinal_sound_speed_of_a_polycrystal_in_km/s": 7.31, "shear_sound_speed_of_a_polycrystal_in_km/s": 4.15, "Debye_mean_of_the_sound_speeds_in_km/s": 4.58, "highest_sound_speed_in_any_direction_in_km/s": 7.92, "lowest_sound_speed_in_any_direction_in_km/s": 3.7, "acoustic_impedance_of_a_polycrystal_in_MRayl": 49.6, "Debye_temperature_from_the_elastic_constants_in_K": 585, "least_lattice_thermal_conductivity_at_300_K_by_Cahill's_model_in_W/(m_K)": 1.27, "lattice_thermal_conductivity_at_300_K_by_Slack's_formula_in_W/(m_K)": null}, "notes_on_the_results": {"notes": ["Sound, from the elastic constants by the DFT code's r²SCAN: in a polycrystal 7.31 km/s lengthwise and 4.15 in shear, from a bulk modulus of 207 GPa, a shear modulus of 117 GPa and a density of 6.79 g/cm³. Its acoustic impedance is 49.6 MRayl.", "The three waves' speeds in km/s are 7.92, 3.70 and 3.70 along a. Over all directions they range from 3.70 to 7.92.", "Debye temperature: 585 K, from a mean speed of 4.58 km/s, which is over the single crystal's directions and weights the slowest waves most.", "Cahill's model gives 1.27 W/(m K) at 300 K for the conductivity that its lattice would have as a glass, which is roughly the least that it could have.", "In r²SCAN it is a metal, whose electrons carry and scatter heat, so Slack's estimate is left out."]}, "run_times": {"this_calculation": ["r²SCAN relaxation in a fixed cell for the elastic constants, 2 runs (2 atoms, 28×28×28 k-mesh, 1 step): 10 to 44 s each on 16 vCPUs."]}}